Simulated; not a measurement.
{"formula": "BaSr3O4", "space_group": "Cmmm", "property": "electronic permittivity and Born charges", "method": {"name": "HSE06 perturbation theory, with the ions held, on the structure from r²SCAN", "program": "dft", "known_error": "In our tests of HSE06 on 19 crystals without moments, the electronic permittivity was typically 2% from the measured one, and at worst 35% too low."}, "notes": ["Those differ slightly, which adds to the error of any difference between the runs, and can by itself fail a check.", "The indices and the reflectance, at normal incidence, hold well below the gap and above the vibrations, and the polarisability is by Clausius and Mossotti's relation. A single permittivity is a mean over directions, and the single index and the reflectance follow from the mean electronic permittivity. The principal indices are listed lowest first, and the birefringence is their spread.", "Tensors have x along a and y in the plane of a and b, and a Born tensor is that of the atom at its site's listed position, with a row for each direction of the field. An element's sites are numbered in the structure's order.", "The structure's stability wasn't tested in HSE06.", "The remaining notes are on the crystal's structure and ground state.", "The gap in r²SCAN is typically 20 to 30% too narrow, by our tests."], "caution": "Some of these results are doubtful; see the notes after them.", "structure": {"cell": {"a": 7.45, "b": 10.521, "c": 3.715}, "sites": [["Ba", "2a", 0, 0, 0], ["Sr", "2b", 0.5, 0, 0], ["Sr", "4f", 0.25, 0.25, 0.5], ["O", "4h", 0.261, 0, 0.5], ["O", "4i", 0, 0.255, 0]], "relaxed_in": "r²SCAN", "starting_structure": "a calculated one from the Alexandria database"}, "values": {"electronic_permittivity": 3.46, "refractive_index": 1.86, "principal_refractive_indices": [1.861, 1.861, 1.861], "birefringence": 0.001, "reflectance_below_the_gap": 0.091, "electronic_polarisability_Å3_per_formula_unit": 15.7, "electronic_permittivity_tensor": [[3.46, 0, 0], [0, 3.46, 0], [0, 0, 3.47]], "born_charges_e": [{"site": "Ba", "mean": 2.64, "tensor": [[2.64, 0, 0], [0, 2.62, 0], [0, 0, 2.66]]}, {"site": "Sr1", "mean": 2.43, "tensor": [[2.47, 0, 0], [0, 2.41, 0], [0, 0, 2.42]]}, {"site": "Sr2", "mean": 2.41, "tensor": [[2.4, 0.04, 0], [0.05, 2.43, 0], [0, 0, 2.4]]}, {"site": "O1", "mean": -2.5, "tensor": [[-2.59, 0, 0], [0, -2.33, 0], [0, 0, -2.58]]}, {"site": "O2", "mean": -2.45, "tensor": [[-2.37, 0, 0], [0, -2.61, 0], [0, 0, -2.36]]}]}, "ground_state": {"method": "r²SCAN", "program": "dft", "energy_above_hull_meV_per_atom": 26, "magnetic_order": "none"}, "notes_on_the_results": {"notes": ["The field's k-mesh was a little too coarse. So HSE06's response is corrected by two thirds of the change that r²SCAN shows from that mesh to a converged one, since HSE06's electronic permittivity changed by about that share in our tests. Uncorrected, the mean electronic permittivity is 3.44.", "The remaining notes are on the crystal's structure and ground state.", "Learned potentials relaxed some other structures of this formula and put them higher, and DFT didn't calculate them, so one may still be lower."]}, "run_times": {"this_property": ["HSE06 single point (8 atoms, 16 k-points): 7 s on 16 vCPUs (AMD EPYC).", "HSE06 DFPT permittivity and Born charges with their ground state (8 atoms, 16 k-points): 2.0 min on 16 vCPUs (AMD EPYC).", "r²SCAN DFPT permittivity and Born charges with their ground state (8 atoms, 16 k-points): 28 s on 4 vCPUs (AMD EPYC).", "r²SCAN DFPT permittivity and Born charges with their ground state (8 atoms, 54 k-points, further k-points of its own for the field's response): 22 s on 4 vCPUs (AMD EPYC).", "Together these used 38 vCPU-minutes."]}}